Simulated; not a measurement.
{"formula": "LaMnN3", "space_group": "P-1", "property": "band gap and magnetic moments under pressure", "method": {"name": "r²SCAN, from cells of slightly less and more volume with the shape and atoms relaxed, at 0 K", "program": "dft", "known_error": "In our tests of r²SCAN on nine mostly stiff crystals without moments, the gap's dE/d ln V was on average 1.0 eV from the measured one and its dE/dP 7 meV per GPa, though a soft crystal's error per GPa can be many times that, and those tests say nothing of a magnet's slopes."}, "notes": ["The remaining notes are on the crystal's structure and ground state.", "r²SCAN can choose the wrong magnetic order, or give one to a crystal that really has none."], "caution": "The crystal's structure or ground state is in some doubt; see the notes after the results.", "values": {"gap_slope_with_pressure_meV_per_GPa": -29.9, "gap_slope_with_log_volume_eV": 2.69, "least_direct_gap_slope_with_log_volume_eV": 2.39, "log_moment_slope_with_log_volume": 1.07, "hydrostatic_bulk_modulus_GPa": 90.1}, "structure": {"cell": {"a": 4.108, "b": 5.544, "c": 6.421, "alpha": 72.47, "beta": 81, "gamma": 78.07}, "sites": [["La", "2i", 0.2635, 0.3275, 0.2523], ["Mn", "2i", 0.1232, 0.1096, 0.8181], ["N", "2i", 0.1499, 0.7474, 0.9539], ["N", "2i", 0.2044, 0.7685, 0.4028], ["N", "2i", 0.5043, 0.794, 0.3434]], "relaxed_in": "r²SCAN", "starting_structure": "a calculated one from the Alexandria database"}, "ground_state": {"method": "r²SCAN", "program": "dft", "energy_above_hull_meV_per_atom": 59, "band_gap_eV": 0.82, "magnetic_order": "antiferromagnetic"}, "notes_on_the_results": {"notes": ["With 2% less and more volume (steps of 0.02 in ln V), and the shape and atoms relaxed, in the same magnetic order, the pressure changes by +1.90 and −1.71 GPa, which is a bulk modulus of 90.1 GPa. Each 1% of volume changes a by 0.29%, b by 0.61% and c by 0.39%, and the angles too.", "The r²SCAN gap changes by −51 meV when squeezed and by +57 meV when stretched, so dE/d ln V is 2.69 eV and dE/dP is −29.9 meV per GPa.", "The least direct gap changes by −44 meV when squeezed and by +51 meV when stretched, so its dE/d ln V is 2.39 eV and its dE/dP is −26.5 meV per GPa.", "The integral of the spin density's size, which is 0.78 μB per atom, changes by −2.18% when squeezed and by +2.11% when stretched, so d ln m/d ln V is 1.07.", "The remaining notes are on the crystal's structure and ground state.", "The crystal's relaxation moved far from the starting structure.", "Without a U, the gap in r²SCAN of a compound with moments on an open d shell can be several times too narrow."]}, "run_times": {"this_property": ["r²SCAN relaxation in a fixed cell, 9 runs (10 atoms, 315 k-points, spin-polarised): from 34 s (1 step) to 2.3 min (6 steps) on 16 vCPUs, summing to 15 min.", "r²SCAN single point with band energies, 3 runs (10 atoms, 315 k-points, spin-polarised): from 26 s (bands at 95 k-points) to 47 s (bands at 121 k-points) on 16 vCPUs (Intel Xeon), summing to 1.9 min.", "Together these used 4.5 vCPU-hours."]}}